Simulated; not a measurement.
{"material": "amorphous Al₀.₇Si₀.₃O₁.₆₅ on InP", "family": "amorphous insulators on silicon, germanium and other cubic channels", "design": {"channel": "InP", "host": "Al", "guest": "Si", "share": 0.3, "nitrogen": 0}, "what": "one periodic stack of amorphous Al₀.₇Si₀.₃O₁.₆₅ and InP(001), with two interfaces", "formula": "Al44In48O116P40Si19", "method": "A stack is periodic, with two abrupt interfaces on InP(001), and has no native oxide, interlayer, hydrogen or fixed charge. Both of the channel's faces end in In. The insulator has just enough extra anions to take the electrons of the faces' cut bonds. The insulator was melted and quenched between the faces by the learned potential PET-MAD, with every mass set to 25 u, under restraints that keep the channel whole, its back bonds free of anions, the anions apart and the film unpolarised. Then r²SCAN relaxed it for up to about eight steps at one k-point, with the channel's inner planes held, and lined up the two sides by the potentials at their atoms. The insulator's edges are medians over 6 cells of the glass alone, which PET-MAD quenched and r²SCAN relaxed. They are from PBE0 with 1/ε∞ of exact exchange, in one snapshot of PET-MAD's zero-point and 300 K vibrations. The channel's edges are HSE06's at r²SCAN's lattice, with the valence edge raised as spin–orbit coupling raises r²SCAN's. The code is our DFT code, but for the channel's lattice and spin–orbit shift and the glass's ε∞, which are VASP's.", "check_against_measurements": {"summary": "This method failed its check, against internal photoemission from one group on 12 channels and photoemission from seven groups on silicon. Between channels, a change in the insulator's conduction edge over the channel's valence edge was 0.68 eV off (root mean square), where 0.5 was allowed and predicting no change gives 0.70. A change of insulator was 0.69 eV off for electrons, against 0.64, and 0.87 for holes, against 0.92. Without silica, both were about twice as far off as predicting no change. Against internal photoemission, the conduction edges of insulators other than silica lay 0.5 eV too low on silicon, on average, and 0.5 eV too high on germanium. Barriers for holes were 0.7 eV too high on average, and Al₂O₃'s and HfO₂'s on silicon 0.9 to 2.3 eV too high. Nine of the alloy channels weren't compared, SiGe among them. The channel's gap, which the barrier for electrons subtracts, is unchecked, as are the density, the permittivity and the bonds.", "properties": {}}, "caveats": ["The potential feels no long-range field, and it sets where the ions near the interface end up, and so the interface's dipole. Melting eight pairs again in r²SCAN moved their mean barriers by up to 0.7 eV, and the standard errors leave that out.", "A stack has a gap if r²SCAN gives it over 0.3 eV at its one k-point. The others are averaged in, and the mean is unsound if they are the majority.", "By our own rule, a cell is partly crystallised if its cations' strongest Bragg peak is over half a perfect crystal's. Glassy ones have 0.15 to 0.4 of it, and some lie between.", "The hybrid's gaps of these glasses can miss those of real films by about 2 eV either way. Silica's is 9.9 eV against a measured 8.9 (Afanas'ev and Stesmans, 2000)."], "against_photoemission": "This very pair wasn't compared. In the check's Al₂O₃ on InP, the insulator's conduction edge over the channel's valence edge is within 0.1 eV of one group's measured value, and the barrier for holes is 1.08 eV above what follows from that group's gap of the insulator. This design may miss by another amount.", "this_stack": {"electron_barrier_ev": 2.995, "hole_barrier_ev": 3.541, "r2scan_gap_at_one_k_point_ev": 1.624}, "mean_of_all_stacks": {"electron_barrier_ev": 3.497, "hole_barrier_ev": 3.041, "percent_with_a_gap": 100.0}, "partly_crystallised": false, "strongest_bragg_peak_of_the_cations": 0.135, "mean_atom_of_the_channel_faces": {"bonds_to_insulator_anions": 2.375, "bonds_to_insulator_cations": 0.438, "bonds_along_the_face": 0.0, "share_with_under_four_bonds": 0.062}, "largest_force_left_ev_angstrom": 0.107, "quench_ps": 13.8, "structure_from_learned_potential": {"lattice_angstrom": [[11.81, 0.0, 0.0], [0.0, 11.81, 0.0], [0.0, 0.0, 33.985]], "sites_fractional": [["In", 0.0327, 0.0021, 0.4338], ["In", 0.2844, 0.3079, 0.4312], ["In", 0.0228, 0.5202, 0.4304], ["In", 0.2474, 0.7524, 0.4323], ["In", 0.4519, 0.997, 0.4536], ["In", 0.7885, 0.2756, 0.4278], ["In", 0.5307, 0.5196, 0.4337], ["In", 0.7555, 0.7675, 0.4316], ["P", 0.1363, 0.3883, 0.3857], ["P", 0.3806, 0.1346, 0.3973], ["P", 0.1387, 0.8801, 0.3863], ["P", 0.3852, 0.6305, 0.3913], ["P", 0.6321, 0.3767, 0.3903], ["P", 0.8951, 0.1286, 0.3897], ["P", 0.6147, 0.8943, 0.3975], ["P", 0.8847, 0.6383, 0.387], ["In", 0.009, 0.2574, 0.3455], ["In", 0.2624, 0.0136, 0.3476], ["In", 0.007, 0.7575, 0.3453], ["In", 0.2624, 0.5124, 0.3451], ["In", 0.5045, 0.2503, 0.3485], ["In", 0.7516, 0.0038, 0.35], ["In", 0.5083, 0.7612, 0.3489], ["In", 0.7581, 0.508, 0.3475], ["P", 0.125, 0.125, 0.3041], ["P", 0.375, 0.375, 0.3041], ["P", 0.125, 0.625, 0.3041], ["P", 0.375, 0.875, 0.3041], ["P", 0.625, 0.125, 0.3041], ["P", 0.875, 0.375, 0.3041], ["P", 0.625, 0.625, 0.3041], ["P", 0.875, 0.875, 0.3041], ["In", 0.0, 0.0, 0.2606], ["In", 0.25, 0.25, 0.2606], ["In", 0.0, 0.5, 0.2606], ["In", 0.25, 0.75, 0.2606], ["In", 0.5, 0.0, 0.2606], ["In", 0.75, 0.25, 0.2606], ["In", 0.5, 0.5, 0.2606], ["In", 0.75, 0.75, 0.2606], ["P", 0.125, 0.375, 0.2172], ["P", 0.375, 0.125, 0.2172], ["P", 0.125, 0.875, 0.2172], ["P", 0.375, 0.625, 0.2172], ["P", 0.625, 0.375, 0.2172], ["P", 0.875, 0.125, 0.2172], ["P", 0.625, 0.875, 0.2172], ["P", 0.875, 0.625, 0.2172], ["In", 0.0, 0.25, 0.1738], ["In", 0.25, 0.0, 0.1738], ["In", 0.0, 0.75, 0.1738], ["In", 0.25, 0.5, 0.1738], ["In", 0.5, 0.25, 0.1738], ["In", 0.75, 0.0, 0.1738], ["In", 0.5, 0.75, 0.1738], ["In", 0.75, 0.5, 0.1738], ["P", 0.125, 0.125, 0.1303], ["P", 0.375, 0.375, 0.1303], ["P", 0.125, 0.625, 0.1303], ["P", 0.375, 0.875, 0.1303], ["P", 0.625, 0.125, 0.1303], ["P", 0.875, 0.375, 0.1303], ["P", 0.625, 0.625, 0.1303], ["P", 0.875, 0.875, 0.1303], ["In", 0.998, 0.0038, 0.0861], ["In", 0.2434, 0.2562, 0.0869], ["In", 0.997, 0.5055, 0.0859], ["In", 0.2379, 0.7622, 0.088], ["In", 0.4931, 0.0098, 0.0869], ["In", 0.7461, 0.2521, 0.0864], ["In", 0.5033, 0.4979, 0.0879], ["In", 0.7552, 0.7453, 0.0866], ["P", 0.1205, 0.3816, 0.0428], ["P", 0.3706, 0.1369, 0.0441], ["P", 0.1284, 0.8937, 0.0419], ["P", 0.365, 0.6237, 0.0527], ["P", 0.6313, 0.3814, 0.0418], ["P", 0.8723, 0.133, 0.0409], ["P", 0.6272, 0.8794, 0.0465], ["P", 0.8808, 0.6319, 0.039], ["In", 0.995, 0.2623, 0.9975], ["In", 0.2465, 0.0313, 0.9942], ["In", 0.0168, 0.7605, 0.9985], ["In", 0.2476, 0.515, 0.0029], ["In", 0.4789, 0.2818, 0.0035], ["In", 0.7731, 0.975, 0.0053], ["In", 0.4695, 0.7699, 0.0162], ["In", 0.7627, 0.4979, 0.9955], ["O", 0.9693, 0.8254, 0.5236], ["O", 0.2529, 0.9626, 0.7909], ["Al", 0.4647, 0.5031, 0.8674], ["O", 0.8234, 0.8556, 0.7672], ["O", 0.0025, 0.2699, 0.8387], ["O", 0.3436, 0.7125, 0.5827], ["O", 0.4428, 0.0374, 0.8403], ["O", 0.6506, 0.7912, 0.9242], ["O", 0.1639, 0.7643, 0.5402], ["O", 0.0386, 0.9493, 0.7558], ["O", 0.2629, 0.9499, 0.7072], ["O", 0.698, 0.6005, 0.4499], ["O", 0.88, 0.4321, 0.876], ["Al", 0.6204, 0.8836, 0.6169], ["Si", 0.7695, 0.2845, 0.6831], ["O", 0.6305, 0.1788, 0.851], ["O", 0.252, 0.9609, 0.9375], ["O", 0.1844, 0.0226, 0.4671], ["O", 0.2577, 0.0792, 0.6286], ["O", 0.3534, 0.4275, 0.5479], ["O", 0.8634, 0.8594, 0.8858], ["Al", 0.7666, 0.1286, 0.816], ["O", 0.8615, 0.924, 0.6173], ["Si", 0.0457, 0.6688, 0.8023], ["Al", 0.9049, 0.5026, 0.6553], ["O", 0.336, 0.5746, 0.851], ["O", 0.5494, 0.4602, 0.7443], ["O", 0.8848, 0.39, 0.9688], ["Al", 0.884, 0.1567, 0.5101], ["O", 0.4739, 0.2184, 0.7955], ["O", 0.8602, 0.4321, 0.446], ["Si", 0.7165, 0.6772, 0.6603], ["Al", 0.992, 0.8622, 0.6288], ["O", 0.0658, 0.7958, 0.8146], ["O", 0.1599, 0.5993, 0.7928], ["Si", 0.585, 0.8928, 0.8967], ["Al", 0.3368, 0.9374, 0.835], ["O", 0.163, 0.1504, 0.8864], ["Al", 0.1138, 0.9363, 0.8121], ["O", 0.316, 0.6379, 0.5116], ["Al", 0.749, 0.9321, 0.6897], ["O", 0.6453, 0.5797, 0.6823], ["Al", 0.166, 0.0071, 0.8994], ["O", 0.4401, 0.0834, 0.6645], ["Al", 0.2894, 0.5522, 0.8031], ["Si", 0.2275, 0.1145, 0.4989], ["O", 0.7979, 0.2727, 0.8006], ["O", 0.8551, 0.0359, 0.5437], ["O", 0.0037, 0.7438, 0.5975], ["Al", 0.9921, 0.1349, 0.8725], ["Al", 0.4046, 0.0463, 0.6122], ["O", 0.0151, 0.2411, 0.757], ["O", 0.0205, 0.474, 0.6279], ["O", 0.4185, 0.2298, 0.9502], ["Si", 0.7059, 0.313, 0.5202], ["O", 0.8514, 0.071, 0.7783], ["O", 0.9717, 0.6556, 0.7612], ["Al", 0.571, 0.6647, 0.9359], ["O", 0.2706, 0.7312, 0.9108], ["O", 0.8343, 0.1151, 0.8633], ["Si", 0.0869, 0.3548, 0.6315], ["O", 0.1341, 0.1699, 0.9733], ["O", 0.7998, 0.1361, 0.6101], ["Al", 0.7521, 0.7729, 0.8819], ["O", 0.5598, 0.0325, 0.5033], ["Al", 0.8946, 0.3638, 0.8281], ["O", 0.3545, 0.4225, 0.7815], ["O", 0.7669, 0.593, 0.7508], ["O", 0.5389, 0.4797, 0.8236], ["O", 0.1425, 0.3517, 0.5446], ["Al", 0.3801, 0.7111, 0.8748], ["O", 0.9819, 0.2603, 0.5035], ["O", 0.4503, 0.9085, 0.7634], ["O", 0.7301, 0.864, 0.497], ["O", 0.2157, 0.3707, 0.6131], ["O", 0.8825, 0.2267, 0.7033], ["Si", 0.7912, 0.5232, 0.4739], ["O", 0.741, 0.7784, 0.6966], ["O", 0.1715, 0.1105, 0.5414], ["Al", 0.946, 0.8943, 0.9242], ["O", 0.6394, 0.8459, 0.8555], ["O", 0.8888, 0.6111, 0.4886], ["O", 0.6516, 0.7466, 0.6272], ["O", 0.1483, 0.6335, 0.9761], ["O", 0.7485, 0.3684, 0.7217], ["Al", 0.583, 0.0833, 0.6786], ["O", 0.5052, 0.817, 0.5354], ["Al", 0.4924, 0.1511, 0.5297], ["Al", 0.0401, 0.2184, 0.7058], ["O", 0.0775, 0.9348, 0.5862], ["Si", 0.0962, 0.3298, 0.5015], ["Si", 0.0538, 0.8142, 0.562], ["O", 0.912, 0.8374, 0.4546], ["O", 0.4773, 0.9058, 0.6141], ["O", 0.9265, 0.4982, 0.7062], ["O", 0.4364, 0.3976, 0.8993], ["Al", 0.8593, 0.2691, 0.602], ["Si", 0.8036, 0.0168, 0.5888], ["Si", 0.2312, 0.4245, 0.5697], ["Si", 0.5325, 0.1258, 0.823], ["O", 0.4505, 0.7193, 0.959], ["O", 0.9881, 0.2488, 0.9172], ["O", 0.2293, 0.3531, 0.928], ["O", 0.6605, 0.2081, 0.6776], ["Al", 0.8694, 0.2928, 0.7542], ["O", 0.504, 0.593, 0.4904], ["O", 0.6311, 0.0508, 0.7973], ["Si", 0.9033, 0.544, 0.7492], ["O", 0.0303, 0.5916, 0.9044], ["Al", 0.4407, 0.726, 0.4993], ["O", 0.0481, 0.066, 0.825], ["O", 0.7182, 0.444, 0.5043], ["O", 0.7949, 0.2946, 0.556], ["Al", 0.2833, 0.0893, 0.682], ["O", 0.382, 0.4275, 0.977], ["Al", 0.7075, 0.1358, 0.8937], ["O", 0.0538, 0.7996, 0.939], ["Al", 0.6722, 0.4977, 0.7227], ["Al", 0.4041, 0.842, 0.5758], ["Al", 0.4666, 0.7653, 0.7858], ["O", 0.4472, 0.8662, 0.9003], ["O", 0.3673, 0.1222, 0.4979], ["O", 0.803, 0.6351, 0.8835], ["O", 0.9085, 0.4344, 0.779], ["Al", 0.1939, 0.0309, 0.5835], ["O", 0.3666, 0.8921, 0.9923], ["O", 0.0052, 0.2633, 0.6086], ["O", 0.1048, 0.4416, 0.476], ["O", 0.1015, 0.3202, 0.6772], ["O", 0.3168, 0.9569, 0.5712], ["O", 0.8849, 0.891, 0.9727], ["O", 0.6124, 0.783, 0.7704], ["O", 0.2065, 0.9263, 0.859], ["O", 0.1915, 0.2416, 0.48], ["O", 0.3881, 0.8263, 0.4648], ["O", 0.017, 0.0136, 0.9068], ["O", 0.7455, 0.2487, 0.9224], ["Al", 0.7453, 0.7445, 0.7493], ["Al", 0.1387, 0.2383, 0.926], ["Al", 0.1085, 0.9546, 0.7077], ["O", 0.125, 0.1017, 0.6957], ["Al", 0.3514, 0.8403, 0.9425], ["O", 0.2201, 0.2347, 0.7971], ["O", 0.6671, 0.984, 0.6503], ["Al", 0.8647, 0.3317, 0.9209], ["O", 0.1005, 0.6781, 0.4567], ["Si", 0.2494, 0.6643, 0.5537], ["Si", 0.4794, 0.489, 0.7818], ["O", 0.3916, 0.7942, 0.8297], ["O", 0.813, 0.3602, 0.6449], ["O", 0.4736, 0.1297, 0.5788], ["O", 0.4188, 0.6216, 0.7781], ["O", 0.3407, 0.1416, 0.7337], ["O", 0.5764, 0.2745, 0.5232], ["O", 0.6502, 0.5673, 0.9598], ["Al", 0.3441, 0.2505, 0.7745], ["Al", 0.9805, 0.7266, 0.4814], ["O", 0.1857, 0.5555, 0.5696], ["O", 0.6339, 0.9926, 0.7192], ["O", 0.7628, 0.2236, 0.487], ["O", 0.8743, 0.9834, 0.7071], ["O", 0.5062, 0.6323, 0.8896], ["Al", 0.3318, 0.995, 0.7498], ["Al", 0.133, 0.6791, 0.9266], ["Si", 0.3646, 0.3502, 0.9356], ["Al", 0.8673, 0.9216, 0.5002], ["Si", 0.8986, 0.9654, 0.7539], ["Al", 0.0829, 0.1992, 0.8023], ["O", 0.8328, 0.6254, 0.6453], ["O", 0.3898, 0.4198, 0.4611], ["O", 0.6821, 0.948, 0.574], ["O", 0.9196, 0.0456, 0.4775], ["Al", 0.3902, 0.4982, 0.5053], ["O", 0.9663, 0.5944, 0.8322], ["Si", 0.9219, 0.5729, 0.8769], ["O", 0.6325, 0.0149, 0.911], ["Al", 0.6217, 0.9151, 0.5261], ["Al", 0.5992, 0.9393, 0.7652], ["O", 0.0564, 0.8683, 0.6724]]}, "structure_after_r2scan": {"lattice_angstrom": [[11.81, 0.0, 0.0], [0.0, 11.81, 0.0], [0.0, 0.0, 33.985]], "sites_fractional": [["In", 0.0208, 0.9916, 0.4361], ["In", 0.2699, 0.2897, 0.4313], ["In", 0.0128, 0.5063, 0.4297], ["In", 0.2369, 0.7397, 0.433], ["In", 0.4465, 0.978, 0.4538], ["In", 0.7828, 0.2621, 0.4271], ["In", 0.5202, 0.5037, 0.4343], ["In", 0.744, 0.7505, 0.4338], ["P", 0.1306, 0.38, 0.3847], ["P", 0.3741, 0.1215, 0.3985], ["P", 0.1298, 0.8719, 0.3881], ["P", 0.3802, 0.6229, 0.3923], ["P", 0.6259, 0.3661, 0.3904], ["P", 0.8932, 0.119, 0.3897], ["P", 0.6093, 0.8851, 0.399], ["P", 0.8754, 0.629, 0.3877], ["In", 0.0027, 0.2509, 0.3451], ["In", 0.2544, 0.0051, 0.3485], ["In", 0.9994, 0.7501, 0.3461], ["In", 0.2579, 0.5069, 0.3454], ["In", 0.4961, 0.2418, 0.3489], ["In", 0.7463, 0.9974, 0.3505], ["In", 0.5029, 0.7556, 0.3495], ["In", 0.7503, 0.4998, 0.3476], ["P", 0.125, 0.125, 0.3041], ["P", 0.375, 0.375, 0.3041], ["P", 0.125, 0.625, 0.3041], ["P", 0.375, 0.875, 0.3041], ["P", 0.625, 0.125, 0.3041], ["P", 0.875, 0.375, 0.3041], ["P", 0.625, 0.625, 0.3041], ["P", 0.875, 0.875, 0.3041], ["In", 0.0, 0.0, 0.2606], ["In", 0.25, 0.25, 0.2606], ["In", 0.0, 0.5, 0.2606], ["In", 0.25, 0.75, 0.2606], ["In", 0.5, 0.0, 0.2606], ["In", 0.75, 0.25, 0.2606], ["In", 0.5, 0.5, 0.2606], ["In", 0.75, 0.75, 0.2606], ["P", 0.125, 0.375, 0.2172], ["P", 0.375, 0.125, 0.2172], ["P", 0.125, 0.875, 0.2172], ["P", 0.375, 0.625, 0.2172], ["P", 0.625, 0.375, 0.2172], ["P", 0.875, 0.125, 0.2172], ["P", 0.625, 0.875, 0.2172], ["P", 0.875, 0.625, 0.2172], ["In", 0.0, 0.25, 0.1738], ["In", 0.25, 0.0, 0.1738], ["In", 0.0, 0.75, 0.1738], ["In", 0.25, 0.5, 0.1738], ["In", 0.5, 0.25, 0.1738], ["In", 0.75, 0.0, 0.1738], ["In", 0.5, 0.75, 0.1738], ["In", 0.75, 0.5, 0.1738], ["P", 0.125, 0.125, 0.1303], ["P", 0.375, 0.375, 0.1303], ["P", 0.125, 0.625, 0.1303], ["P", 0.375, 0.875, 0.1303], ["P", 0.625, 0.125, 0.1303], ["P", 0.875, 0.375, 0.1303], ["P", 0.625, 0.625, 0.1303], ["P", 0.875, 0.875, 0.1303], ["In", 0.0007, 0.0001, 0.086], ["In", 0.2445, 0.2538, 0.0872], ["In", 0.9967, 0.5041, 0.0858], ["In", 0.2392, 0.7604, 0.0877], ["In", 0.4959, 0.0058, 0.0873], ["In", 0.7458, 0.2513, 0.0867], ["In", 0.5051, 0.4952, 0.0877], ["In", 0.7556, 0.7436, 0.0862], ["P", 0.121, 0.3786, 0.0431], ["P", 0.3655, 0.1258, 0.045], ["P", 0.1281, 0.8881, 0.0406], ["P", 0.3663, 0.6209, 0.0523], ["P", 0.6257, 0.3726, 0.0406], ["P", 0.8728, 0.13, 0.0423], ["P", 0.6268, 0.8766, 0.0454], ["P", 0.8752, 0.6235, 0.038], ["In", 0.996, 0.2566, 0.9992], ["In", 0.2484, 0.0233, 0.9914], ["In", 0.0124, 0.7528, 0.999], ["In", 0.2486, 0.5115, 0.0032], ["In", 0.4692, 0.2698, 0.0039], ["In", 0.7733, 0.9757, 0.0052], ["In", 0.4714, 0.7659, 0.0142], ["In", 0.7592, 0.4844, 0.9943], ["O", 0.9564, 0.8048, 0.5247], ["O", 0.2389, 0.9293, 0.7908], ["Al", 0.4477, 0.4714, 0.868], ["O", 0.8073, 0.8225, 0.7669], ["O", 0.9886, 0.2411, 0.8368], ["O", 0.3279, 0.687, 0.5843], ["O", 0.4279, 0.0076, 0.8398], ["O", 0.6341, 0.7637, 0.9226], ["O", 0.1476, 0.7359, 0.5417], ["O", 0.0238, 0.9164, 0.7562], ["O", 0.2505, 0.917, 0.7077], ["O", 0.687, 0.5829, 0.4526], ["O", 0.8656, 0.4041, 0.875], ["Al", 0.6044, 0.8513, 0.6175], ["Si", 0.754, 0.2497, 0.6821], ["O", 0.6153, 0.1511, 0.8508], ["O", 0.2356, 0.9358, 0.9372], ["O", 0.1713, 0.0067, 0.4699], ["O", 0.2445, 0.0514, 0.6298], ["O", 0.3235, 0.3928, 0.5436], ["O", 0.8438, 0.8376, 0.8878], ["Al", 0.7522, 0.0994, 0.8153], ["O", 0.8493, 0.9002, 0.618], ["Si", 0.035, 0.6379, 0.8011], ["Al", 0.8888, 0.4674, 0.6541], ["O", 0.3185, 0.5413, 0.8509], ["O", 0.5397, 0.4239, 0.7459], ["O", 0.8767, 0.3692, 0.9676], ["Al", 0.8659, 0.1383, 0.5108], ["O", 0.4599, 0.1886, 0.7952], ["O", 0.8506, 0.4181, 0.446], ["Si", 0.6991, 0.643, 0.6601], ["Al", 0.9787, 0.8374, 0.6297], ["O", 0.0509, 0.7649, 0.8147], ["O", 0.151, 0.5738, 0.7899], ["Si", 0.5699, 0.8667, 0.8954], ["Al", 0.3233, 0.9056, 0.8351], ["O", 0.1565, 0.1259, 0.8863], ["Al", 0.0997, 0.9059, 0.8119], ["O", 0.3013, 0.6133, 0.5132], ["Al", 0.7339, 0.8977, 0.6906], ["O", 0.6264, 0.5474, 0.6824], ["Al", 0.1534, 0.9829, 0.8984], ["O", 0.4261, 0.0502, 0.6658], ["Al", 0.2766, 0.52, 0.8021], ["Si", 0.2193, 0.0972, 0.5013], ["O", 0.7837, 0.2427, 0.7995], ["O", 0.8388, 0.0106, 0.5444], ["O", 0.9873, 0.7192, 0.5984], ["Al", 0.9768, 0.1098, 0.8711], ["Al", 0.3913, 0.0178, 0.6134], ["O", 0.9989, 0.2088, 0.7557], ["O", 0.9993, 0.4325, 0.6249], ["O", 0.3916, 0.2055, 0.9536], ["Si", 0.6956, 0.2876, 0.5189], ["O", 0.8368, 0.0375, 0.7787], ["O", 0.9576, 0.6244, 0.7608], ["Al", 0.5541, 0.6387, 0.9354], ["O", 0.2554, 0.7048, 0.9107], ["O", 0.8201, 0.0894, 0.8625], ["Si", 0.069, 0.3152, 0.6297], ["O", 0.1229, 0.1538, 0.973], ["O", 0.774, 0.1079, 0.61], ["Al", 0.7376, 0.747, 0.8809], ["O", 0.5499, 0.0081, 0.5053], ["Al", 0.8804, 0.3351, 0.8269], ["O", 0.3417, 0.3895, 0.7816], ["O", 0.754, 0.5598, 0.7494], ["O", 0.5243, 0.447, 0.825], ["O", 0.1024, 0.3369, 0.5443], ["Al", 0.3603, 0.6778, 0.8743], ["O", 0.9687, 0.2326, 0.4953], ["O", 0.438, 0.8761, 0.7649], ["O", 0.7169, 0.8378, 0.4977], ["O", 0.1961, 0.3328, 0.6102], ["O", 0.8674, 0.1927, 0.7019], ["Si", 0.7817, 0.5047, 0.4754], ["O", 0.7264, 0.7438, 0.6963], ["O", 0.1633, 0.0935, 0.544], ["Al", 0.932, 0.8748, 0.924], ["O", 0.6246, 0.819, 0.8542], ["O", 0.8793, 0.5917, 0.4906], ["O", 0.635, 0.7137, 0.627], ["O", 0.1372, 0.6188, 0.9766], ["O", 0.7367, 0.3366, 0.7202], ["Al", 0.5685, 0.0485, 0.68], ["O", 0.4915, 0.7905, 0.537], ["Al", 0.4825, 0.1259, 0.532], ["Al", 0.0245, 0.184, 0.7048], ["O", 0.0653, 0.9093, 0.5873], ["Si", 0.0789, 0.3082, 0.4992], ["Si", 0.0389, 0.7893, 0.5631], ["O", 0.901, 0.8177, 0.4558], ["O", 0.462, 0.8766, 0.6153], ["O", 0.9156, 0.4676, 0.7047], ["O", 0.421, 0.3657, 0.9], ["Al", 0.8443, 0.2342, 0.6013], ["Si", 0.7868, 0.9882, 0.5891], ["Si", 0.2053, 0.3953, 0.5679], ["Si", 0.5182, 0.0963, 0.8229], ["O", 0.4365, 0.6972, 0.9597], ["O", 0.9753, 0.2223, 0.9145], ["O", 0.2105, 0.3342, 0.9281], ["O", 0.6439, 0.1743, 0.6789], ["Al", 0.8546, 0.2624, 0.7529], ["O", 0.4888, 0.5678, 0.492], ["O", 0.617, 0.0215, 0.7975], ["Si", 0.8908, 0.5127, 0.7477], ["O", 0.0128, 0.566, 0.9054], ["Al", 0.4268, 0.7015, 0.5004], ["O", 0.036, 0.0372, 0.8247], ["O", 0.7125, 0.4203, 0.5059], ["O", 0.7956, 0.2533, 0.5514], ["Al", 0.2702, 0.0566, 0.683], ["O", 0.3704, 0.409, 0.9762], ["Al", 0.694, 0.109, 0.8932], ["O", 0.0374, 0.7772, 0.9379], ["Al", 0.6577, 0.4643, 0.7221], ["Al", 0.3889, 0.8157, 0.5767], ["Al", 0.4532, 0.732, 0.7861], ["O", 0.4323, 0.8417, 0.8991], ["O", 0.3587, 0.1006, 0.4999], ["O", 0.7917, 0.6106, 0.8786], ["O", 0.895, 0.4035, 0.7776], ["Al", 0.1809, 0.0065, 0.5845], ["O", 0.3685, 0.8842, 0.9888], ["O", 0.9889, 0.219, 0.6085], ["O", 0.0958, 0.4187, 0.4733], ["O", 0.0852, 0.2849, 0.6755], ["O", 0.3025, 0.9309, 0.5721], ["O", 0.8808, 0.8837, 0.9736], ["O", 0.5984, 0.7483, 0.7706], ["O", 0.1923, 0.8976, 0.8589], ["O", 0.1866, 0.2257, 0.483], ["O", 0.379, 0.8061, 0.4667], ["O", 0.0047, 0.9906, 0.905], ["O", 0.7344, 0.2191, 0.9232], ["Al", 0.7305, 0.7104, 0.749], ["Al", 0.1246, 0.2153, 0.9245], ["Al", 0.0963, 0.9214, 0.7086], ["O", 0.1117, 0.0681, 0.6966], ["Al", 0.3389, 0.8187, 0.9415], ["O", 0.2047, 0.2049, 0.7953], ["O", 0.6517, 0.9493, 0.6515], ["Al", 0.8529, 0.3043, 0.9208], ["O", 0.091, 0.6615, 0.4573], ["Si", 0.2345, 0.6376, 0.5554], ["Si", 0.4675, 0.4546, 0.7827], ["O", 0.376, 0.7613, 0.8297], ["O", 0.796, 0.3254, 0.6435], ["O", 0.4634, 0.1005, 0.5806], ["O", 0.4078, 0.5879, 0.7786], ["O", 0.3277, 0.1088, 0.7342], ["O", 0.5675, 0.2504, 0.5263], ["O", 0.6412, 0.5452, 0.9582], ["Al", 0.3305, 0.2191, 0.774], ["Al", 0.9701, 0.7076, 0.4822], ["O", 0.1725, 0.529, 0.5722], ["O", 0.6203, 0.9583, 0.7204], ["O", 0.745, 0.2016, 0.4842], ["O", 0.8593, 0.9503, 0.7073], ["O", 0.4859, 0.6018, 0.8903], ["Al", 0.3199, 0.962, 0.7503], ["Al", 0.116, 0.6561, 0.9266], ["Si", 0.3449, 0.3265, 0.9365], ["Al", 0.8533, 0.8999, 0.501], ["Si", 0.8836, 0.9324, 0.7541], ["Al", 0.0682, 0.1688, 0.8007], ["O", 0.8135, 0.5881, 0.6445], ["O", 0.3778, 0.4019, 0.4593], ["O", 0.6679, 0.9158, 0.575], ["O", 0.8997, 0.0249, 0.4781], ["Al", 0.3715, 0.4735, 0.5044], ["O", 0.963, 0.5583, 0.8316], ["Si", 0.9098, 0.5441, 0.8756], ["O", 0.6176, 0.9884, 0.9097], ["Al", 0.6083, 0.8876, 0.527], ["Al", 0.5875, 0.9057, 0.7667], ["O", 0.0436, 0.8364, 0.6731]]}, "definitions": "The barrier for holes is the channel's valence edge less the insulator's, and that for electrons is the insulator's conduction edge less the channel's. By our own rule, the glass's valence edge passes over one filled level for every 20 anions, which in oxides usually puts it 0.2 to 0.7 eV under the highest, and with nitrogen can put it further. Its conduction edge passes over up to as many empty levels that are spread over fewer than ten atoms.", "run_times": ["r²SCAN and HSE06 on the channel's crystal in our DFT code (8 atoms): 28 s on 16 vCPUs (AMD EPYC).", "melt, quench and vibrations of the glass with PET-MAD, 6 runs (122 atoms): 1,939 to 2,261 s each on 4 vCPUs (AMD EPYC, Intel Xeon).", "r²SCAN relaxation of the glass in our DFT code, 6 runs (122 atoms): 97 to 336 s each on 16 vCPUs (AMD EPYC, Intel Xeon).", "levels of the glass in our DFT code, once with HSE06 and twice with dielectric-dependent PBE0, 6 runs (122 atoms): 254 to 381 s each on 16 vCPUs (Intel Xeon).", "melt and quench of the insulator on the channel with PET-MAD, 10 runs (267 atoms): 795 to 1,652 s each on 16 vCPUs (AMD EPYC, Intel Xeon).", "r²SCAN relaxation of the stack in our DFT code, 10 runs (267 atoms): 190 to 432 s each on 16 vCPUs (AMD EPYC, Intel Xeon)."]}